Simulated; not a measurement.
{"formula": "K2ReI6", "space_group": "P2_1/c", "property": "effective masses", "method": {"name": "r²SCAN+rVV10 without spin–orbit coupling or phonons, as the bare bands' conductivity masses, averaged over each edge's carriers at 300 K", "program": "The DFT code and BoltzTraP2 26.3.1", "known_error": "We have no test on magnets or on bands as narrow as its holes', whose masses depend strongly on the functional, and whose real carriers often hop as small polarons."}, "notes": ["A carrier's mass is the harmonic mean over directions.", "The distance to the next band is the least at one k-point, among the states within 0.1 eV of the edge.", "Spin–orbit coupling on its heavy atoms can change the masses markedly.", "The moments are held in their order, which a real crystal may have lost at 300 K. Another order, even of nearly the same energy, can halve or double a heavy mass.", "Values are capped at 50 mₑ. A heavier mass is only rough, and the interpolation's noise can make it far too light.", "Coordinates of k are in the reciprocal axes of the conventional cell.", "The remaining notes are on the crystal's structure and ground state.", "Without a U, the gap in r²SCAN+rVV10 of a compound with moments on an open d shell can be several times too narrow.", "With spin–orbit coupling a gap in r²SCAN+rVV10 is usually too narrow, so it needn't be nearer the real one than the gap without.", "The magnetic orders were compared without spin–orbit coupling, which is strong on Re, and can change which is lowest.", "r²SCAN+rVV10 can choose the wrong magnetic order, or give one to a crystal that really has none."], "caution": "Some of these results are doubtful; see the notes after them.", "structure": {"cell": {"a": 7.733, "b": 7.987, "c": 13.521, "beta": 124.38}, "sites": [["K", "4e", 0.2763, 0.0705, 0.7504], ["Re", "2a", 0, 0, 0], ["I", "4e", 0.1691, 0.5001, 0.7405], ["I", "4e", 0.2215, 0.7146, 0.0296], ["I", "4e", 0.3247, 0.1932, 0.0365]], "relaxed_in": "r²SCAN+rVV10", "starting_structure": "a measured one from the Crystallography Open Database"}, "values": {"electron_mass_mₑ": 1.6, "electron_masses_by_direction_mₑ": {"along b": 0.98, "along a": 1.1, "normal to the ab plane": "over 50"}, "electron_density_of_states_mass_mₑ": 2.3, "effective_density_of_conduction_states_at_300_K_per_cm3": 8.5e+19, "conduction_bottom_at": "zone-boundary point k = (0, 0, 0.5)", "distance_to_the_next_conduction_band_of_its_spin_eV": 0.11, "hole_mass_mₑ": 3.1, "hole_masses_by_direction_mₑ": {"along b": 2.0, "along a": 2.4, "normal to the ab plane": 40}, "hole_density_of_states_mass_mₑ": 3.3, "effective_density_of_valence_states_at_300_K_per_cm3": 1.5e+20, "valence_top_at": "zone-boundary point k = (0.5, 0.5, 0)", "distance_to_the_next_valence_band_of_its_spin_eV": 0.06}, "ground_state": {"method": "r²SCAN+rVV10", "program": "dft", "energy_above_hull_meV_per_atom": 0, "magnetic_order": "antiferromagnetic"}, "notes_on_the_results": {"notes": ["Electrons, whose edge lies at the zone-boundary point k = (0, 0, 0.5): 0.98 mₑ along b, 1.15 along a and over 220 normal to the ab plane, with a harmonic mean of 1.58. Their density-of-states mass, with all bands and valleys, is 2.25 mₑ. At the edge's own wavevector, the next band of its spin lies 0.25 eV higher. Among the states within 0.1 eV of the edge, that vertical distance falls to about 0.11 eV.", "HSE06 puts the valence top at zone-boundary point k = (0.5, 0.5, −0.5), so the holes' masses may differ from these.", "The remaining notes are on the crystal's structure and ground state.", "The crystal's relaxation began in space group Pc with 18 atoms in the primitive cell, and ended within 0.03 Å of the higher symmetry of space group P2_1/c.", "The ground state's band edges weren't searched for again with spin–orbit coupling, so its gap with that may be too wide."]}, "run_times": {"this_property": ["r²SCAN+rVV10 single point with band energies, 5 runs (18 atoms, 60 k-points, spin-polarised): from 59 s (bands at 38 k-points) to 3.0 min (bands at 320 k-points) on 16 vCPUs (AMD EPYC), summing to 11 min.", "BoltzTraP2, band interpolation and Boltzmann transport (18 atoms, 24 bands, 559 irreducible k-points): 8 s on 4 vCPUs (AMD EPYC).", "Together these used 2.9 vCPU-hours."]}}